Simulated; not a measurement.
{"formula": "Ca5LaPt6", "space_group": "Cmmm", "property": "optical response and colour of a metal", "method": {"name": "r²SCAN", "program": "dft", "known_error": "In our tests on 21 metals, its reflectance near 633 nm missed the measured one by 4 percentage points in the median, but by 19 to 28 in copper, TiN and AuAl₂, and in an earlier test by 38 in VN."}, "notes": ["The spectrum is that of independent particles, without local fields or spin–orbit coupling. The free electrons' damping isn't calculated, but taken as 0.1 eV. The transitions between bands are smeared by 0.1 eV, and their lifetimes, which would smooth peaks and dips, are left out.", "A reflectance is a flat surface's at normal incidence, and the colour is that of its mirror reflection in daylight. They and ε are means over polarisations. The film is free-standing and has that mean ε, and the sunlight is AM1.5G. The sphere is far smaller than the wavelength, and a value for a range is a mean over photon energy.", "r²SCAN misplaces the f levels of La, so the transitions from or to them are unreliable.", "The lowest plasmon is taken as the first energy at which ε₁ rises through zero with an ε₂ under 2, or under 5 if that zero is sharp. The strongest peak of energy loss can lie far higher. Over 8 eV ε₁ often grazes zero, so the plasmon can be many eV wide, and another zero could have counted. Its energy hasn't been tested against measurement."], "structure": {"cell": {"a": 4.961, "b": 14.847, "c": 7.005}, "sites": [["Ca", "2a", 0, 0, 0], ["Ca", "4i", 0, 0.333, 0], ["Ca", "4j", 0, 0.3288, 0.5], ["La", "2d", 0, 0, 0.5], ["Pt", "4l", 0, 0.5, 0.2509], ["Pt", "8n", 0, 0.1651, 0.2476]], "relaxed_in": "r²SCAN", "starting_structure": "a calculated one from the Alexandria database"}, "values": {"unscreened_plasma_energy_of_free_electrons_eV": 4.07, "least_unscreened_plasma_energy_over_polarisations_eV": 3.93, "polarisation_of_plasmon_and_onset": "none, as they are those of the mean ε", "lowest_plasmon_eV": 10.67, "interband_onset_eV": null, "reflectance_percent": {"450 nm": 51, "550 nm": 65, "633 nm": 67, "650 nm": 67}, "permittivity_at_633_nm": {"ε1": -12, "ε2": 19}, "interband_ε2": {"0.5 eV": 24, "0.75 eV": 30, "1 eV": 49, "1.25 eV": 38, "1.5 eV": 31, "2 eV": 18, "3 eV": 7.1, "5 eV": 6.1}, "plasmonic_quality_−ε1/ε2_at_633_nm": 0.62, "colour_CIELAB": {"L*": 84, "a*": -2, "b*": 13, "C*": 13}, "sunlight_absorbed_by_an_opaque_piece_percent": 37, "daylight_through_a_10_nm_film_percent": 31, "width_of_hyperbolic_range_eV": 0.0, "absorption_of_a_small_sphere_in_water_um2_per_um3": {"400 to 700 nm": 25, "700 to 1350 nm": 4.1}, "mean_interband_ε2_from_800_to_2500_nm": 35}, "ground_state": {"method": "r²SCAN", "program": "dft", "energy_above_hull_meV_per_atom": 35, "magnetic_order": "none"}, "notes_on_the_results": {"notes": ["The free electrons' plasma energy is 4.07 eV (4.1 along a, 3.9 along b and 4.2 along c). The mean ε₁ first rises through zero at 0.68 eV, but with an ε₂ of 30 that is too damped to count as a plasmon. The lowest zero that is sharp, or has little loss, is the plasmon at 10.67 eV.", "Up to 8 eV, the mean ε₂ of the transitions between bands has local peaks of 49 at 1.0 eV and 7.4 at 5.8 eV. It is already over 1 at 0.3 eV, the lowest energy that is looked at, so no onset is given. A clear window, in which it stays under 1 just above the plasmon, is looked for only where the plasmon lies under 5 eV.", "The absorption of a small sphere of it in water has no strong, clear peak between 0.5 and 5 eV, but rises to 52 μm² per μm³ by 5 eV. The sphere's plasmon needs ε₁ near −3.5 and a small ε₂.", "From 5.80 eV to 5.97 eV, ε₁ is negative for one polarisation and positive for another, and that is the widest of several such stretches. But to count as hyperbolic it has to be larger in size than ε₂ in both, and no such range is 0.05 eV wide. Within that stretch it comes nearest at 5.86 eV, where ε is −0.22 + 7.2i along a, 0.22 + 7.0i along b and −0.07 + 7.4i along c."]}, "run_times": {"this_property": ["r²SCAN single point with independent-particle optics (12 atoms, 216 k-points, 108-point k-mesh for the optics, 227 bands, k·p interpolation between the k-points): 3.0 min on 4 vCPUs (AMD EPYC)."]}}